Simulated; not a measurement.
{"formula": "Ni3(BO3)2", "space_group": "Pnnm", "property": "relaxed structure and ground state", "method": {"name": "PBE+U (U = 6.2 eV on Ni)", "program": "dft", "in_general": "The crystal is relaxed with density functional theory in a plane-wave PAW code, using PBE+U, with spin. That is PBE, a GGA functional, with Dudarev's U of 2.4 eV on V, 2.8 eV on Cr, 3.9 eV on Mn, 3.5 eV on Fe, 3.32 eV on Co, 6.2 eV on Ni, 4.38 eV on Mo and 6.2 eV on W. DFT starts from a learned potential's guess (PET-MAD or PET-OMat) where that lies near the starting structure, and from the starting structure too where the guess goes far. A few collinear magnetic orders are tried wherever a moment survives, and the relaxation keeps the starting symmetry unless such an order, or an order of the orbitals, lowers it. All this is at 0 K, for perfectly ordered crystals, without zero-point energy, spin–orbit coupling or long-range dispersion forces. Each U acts on the metal's d orbitals, made orthogonal to its neighbours' orbitals. The values are those that Wang et al. use (2021, Sci. Rep. 11, 15496), but we refitted V's, Cr's and Fe's to measured enthalpies, since theirs act on other orbitals and are too strong on these. With a U the d electrons can settle in several states, so the DFT code searches for the lowest within the cell. Where its orbitals have less symmetry than the crystal, the atoms are free to follow.", "caveats": ["The reference energies of O₂, F₂, Cl₂ and each metal with a U, and most values of U, were fitted to measured formation enthalpies, which may have included this crystal's."]}, "values": {"volume_Å3_per_atom": 9.54, "density_g_per_cm3": 4.65, "formation_energy_eV_per_atom": -1.901, "band_gap_eV": 3.66, "least_direct_gap_eV": 3.72, "magnetic_order": "antiferromagnetic", "net_spin_moment_μB_per_formula_unit": 0.0, "largest_atomic_spin_moment_μB": 1.73}, "structure": {"cell": {"a": 4.521, "b": 5.497, "c": 8.445}, "sites": [["Ni", "2a", 0, 0, 0], ["Ni", "4f", 0, 0.5, 0.1843], ["B", "4g", 0.4584, 0.2536, 0], ["O", "4g", 0.248, 0.676, 0], ["O", "8h", 0.1992, 0.7017, 0.361]], "relaxed_in": "PBE+U (U = 6.2 eV on Ni)", "starting_structure": "a measured one from the Crystallography Open Database", "before_relaxation": {"space_group": "Pnnm", "cell": {"a": 4.459, "b": 5.396, "c": 8.297}, "sites": [["Ni", "2a", 0, 0, 0], ["Ni", "4f", 0, 0.5, 0.1843], ["B", "4g", 0.4561, 0.2551, 0], ["O", "4g", 0.2489, 0.6757, 0], ["O", "8h", 0.2012, 0.7011, 0.3601]]}}, "measured": ["Measured at an unlisted temperature: a = 4.459 Å, b = 5.396 Å and c = 8.297 Å (Zeitschrift für Kristallographie 166, 129, 1984; COD 9011451). The relaxed volume is 5.1% larger. In the measured cell, the relaxed fractional coordinates put every atom within 0.02 Å of its measured place."], "notes_on_the_results": {"notes": ["Relaxed Ni₃(BO₃)₂: space group Pnnm, 22 atoms in the primitive cell, 9.54 Å³ per atom, 4.65 g/cm³", "Neighbours: Ni1 has 6 O (2 at 2.10 and 4 at 2.11 Å) [NiO₆ octahedron, angles 68 to 112°]. Ni2 has 6 O (2 at 2.07, 2 at 2.15 and 2 at 2.16 Å) [NiO₆ octahedron, angles 82 to 105°]. B has 3 O (1 at 1.38 and 2 at 1.40 Å). O1 has 1 B at 1.38 Å and 3 Ni (1 at 2.10 and 2 at 2.15 Å). O2 has 1 B at 1.40 Å and 3 Ni (1 at 2.07, 1 at 2.11 and 1 at 2.16 Å). The shortest Ni–Ni distance is 3.11 Å.", "Formation energy: −1.901 eV per atom, from Ni's fitted energy, α-rhombohedral B (space group R-3m) and O₂'s fitted energy.", "Magnetism: antiferromagnetic, with no net moment. Spins are parallel out to 3.16 Å, and opposed in half of the Ni1–Ni2 pairs at 3.50 Å and in half of the Ni2–Ni2 pairs at 3.73 Å. The moments within atomic spheres, whose radii are about 0.4 of each atom's shortest bond and so grow with it, are Ni1 ±1.70; Ni2 ±1.73; O1 ±0.06; O2 ±0.07 and ±0.03 μB.", "This is the lowest state found from 25 collinear starts. On the structure relaxed from parallel spins, rougher runs with fewer k-points give the states these energies in meV per Ni, by the share of pairs that are opposed: this order (none of Ni2–Ni2 at 3.11 Å, half of Ni1–Ni2 at 3.50 Å and all of Ni2–Ni2 at 5.33 Å), −5.9; all of Ni2–Ni2 at 3.11 Å, half of Ni1–Ni2 at 3.50 Å, all of Ni2–Ni2 at 5.33 Å, none of Ni1–Ni1 at 5.50 Å and none at 5.52 Å, −4.6; all of Ni2–Ni2 at 3.11 Å, half of Ni1–Ni2 at 3.50 Å, all of Ni2–Ni2 at 5.33 Å, none of Ni1–Ni1 at 5.50 Å and all at 5.52 Å, −4.6; parallel, 0. With the full k-points, and relaxed only where that promised a gain, this state lies 5.9 meV per Ni below parallel spins. This order promised next to none, so its structure is the one to which the parallel start relaxed. The list leaves out further states, from −3.7 up.", "Occupations of the d shells' natural orbitals, out of 1 for each spin, with U = 6.2 eV on Ni: Ni1, majority 1.00 × 5 and minority 1.00 × 2, 0.99, 0.15, 0.13; Ni2, majority 1.00 × 5 and minority 1.00 × 3, 0.13, 0.10.", "Band gap (PBE+U): 3.66 eV, indirect. The least direct gap is 3.72 eV. That is in the zone of the magnetic cell, which is twice as large as the crystal's primitive cell and folds its bands."]}, "run_times": {"this_calculation": ["PBE+U single point, 28 runs: from 13 s (22 atoms, 36 k-points, light settings) to 1.7 min (44 atoms, 16 k-points, spin-polarised, light settings) on 4 vCPUs (AMD EPYC), summing to 20 min.", "PBE+U single point, 4 runs (spin-polarised): from 10 s (44 atoms, 16 k-points, light settings) to 46 s (44 atoms, 96 k-points) on 16 vCPUs (AMD EPYC), summing to 93 s.", "PBE+U relaxation (22 atoms, 48 k-points, spin-polarised, 9 steps): 61 s on 16 vCPUs (Intel Xeon).", "PBE+U single point with band energies, 3 runs (44 atoms, 96 k-points, spin-polarised): from 59 s (bands at 36 k-points) to 82 s (bands at 76 k-points) on 16 vCPUs (AMD EPYC), summing to 3.3 min.", "Together these used 2.9 vCPU-hours."]}}